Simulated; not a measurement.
{"formula": "TaIrGe", "space_group": "F-43m", "property": "refractive index and optical absorption", "method": {"name": "r²SCAN by independent particles, moved to HSE06's gap, without excitons, local fields, phonons or spin–orbit coupling", "program": "dft", "known_error": "In our tests on 54 crystals with direct gaps over 1.2 eV, it missed the refractive index measured below the gap by 3% on average, while Abbe numbers were about a quarter too high, and absorption near the edge was often only half the measured."}, "notes": ["The onsets share the error of HSE06's gap. In our tests on nine compounds of Pd, Pt or Ir without moments, none an oxide, fluoride or chloride, HSE06 missed the measured gap by 0.3 eV on average, either way.", "The remaining notes are on the crystal's structure and ground state.", "In an intermetallic compound, boride, carbide or silicide of a transition metal, the gap in r²SCAN can be too wide as well as too narrow."], "caution": "Some of these results are doubtful; see the notes after them.", "values": {"refractive_index_at_long_wavelengths": 3.88, "electronic_permittivity": 15.1, "refractive_index_at_589_nm": 4.49, "abbe_number": null, "onset_of_direct_absorption_at_1_per_μm_eV": 2.48, "onset_above_band_gap_eV": 0.86, "onset_of_direct_absorption_at_10_per_μm_eV": 2.76, "direct_absorption_at_589_nm_per_μm": 0, "efficiency_of_an_ideal_solar_cell_0.5_μm_thick_by_direct_absorption_percent": 7.5}, "structure": {"cell": {"a": 5.984}, "sites": [["Ta", "4a", 0, 0, 0], ["Ir", "4c", 0.25, 0.25, 0.25], ["Ge", "4b", 0.5, 0.5, 0.5]], "relaxed_in": "r²SCAN", "starting_structure": "a calculated one from the Alexandria database"}, "ground_state": {"method": "r²SCAN", "program": "dft", "energy_above_hull_meV_per_atom": 0, "magnetic_order": "none"}, "notes_on_the_results": {"notes": ["Every transition is moved up by 0.48 eV, which makes the least direct gap 2.48 eV, as in HSE06. The band gap in HSE06 is 1.62 eV, and without phonons nothing is absorbed between the two.", "The transition across r²SCAN's least direct gap, at X, is allowed: its Kane energy 2|p|²/m is 3.32 eV, as a mean over polarisations. That is summed over the 2 transitions within about 0.03 eV of the lowest.", "Up to 9 eV, the mean ε₂, smoothed by 0.1 eV, has peaks of 28 at 4.0 eV and 20 at 5.9 eV.", "The index rises by 0.8466 from 656 to 486 nm, for an Abbe number of 4.1, which doesn't count, since the crystal absorbs at or near those wavelengths.", "Sunlight (AM1.5G) offers 24.9 mA/cm² above the band gap of 1.62 eV, of which a film 500 nm thick on a mirror, with no reflection at its front, absorbs 6.3 by direct transitions. With only the radiative loss of a perfect absorber with that gap, a film's efficiency would be 7.5%. With so indirect a gap a real film also absorbs with a phonon's help, as silicon does, and could be far more efficient."]}, "run_times": {"this_property": ["HSE06 single point with band energies (3 atoms, 7×7×7 k-mesh, bands at 3 k-points): 11 s on 16 vCPUs (AMD EPYC).", "r²SCAN single point with independent-particle optics (3 atoms, 7×7×7 k-mesh, 44 bands, k·p interpolation between the k-points): 16 s on 4 vCPUs (AMD EPYC).", "r²SCAN single point with independent-particle optics (3 atoms, 7×7×7 k-mesh, 1 k-point for the optics, 16 empty bands): 6 s on 4 vCPUs (AMD EPYC).", "Together these used 4.4 vCPU-minutes."]}}